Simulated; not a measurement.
{"formula": "La3BiO6", "space_group": "R-3", "property": "pair of antisites", "of": {"defect": "Bi and La on each other's sites", "charge": 0}, "method": {"name": "r²SCAN supercell, relaxed in a fixed cell", "program": "dft", "known_error": "It wasn't checked against measurement; in our tests larger cells changed it by up to 0.52 eV, and may change it by more where the two atoms aren't neighbours or leave their sites."}, "notes": ["Two nearby atoms of unlike elements, from among Bi and La, were exchanged in a supercell of 60 atoms that repeats every 10.3 Å, and all atoms were relaxed in the fixed cell.", "Only the neutral defect was calculated, though in a crystal with a gap a charged one may cost less.", "An element's sites are numbered in the order in which the structure lists them.", "The values leave out spin–orbit coupling.", "The remaining notes are on the crystal's structure and ground state.", "With spin–orbit coupling a gap in r²SCAN is usually too narrow, so it needn't be nearer the real one than the gap without."], "values": {"energy_to_exchange_two_nearby_atoms_eV": 0.08}, "structure": {"cell": {"a": 10.253, "c": 11.95}, "sites": [["La", "18f", 0.0389, 0.2656, 0.2087], ["Bi", "3a", 0, 0, 0], ["Bi", "3b", 0, 0, 0.5], ["O", "18f", 0.028, 0.1879, 0.8713], ["O", "18f", 0.0287, 0.2192, 0.4045]], "relaxed_in": "r²SCAN", "starting_structure": "a calculated one from the Alexandria database"}, "ground_state": {"method": "r²SCAN", "program": "dft", "energy_above_hull_meV_per_atom": 56, "magnetic_order": "none"}, "notes_on_the_results": {"notes": ["The cheapest pair is Bi2–La (3.72 Å), whose exchange takes 0.08 eV.", "The mean distance to the atoms that were nearest to each site goes from 2.40 to 2.43 Å with La on Bi2's site (6 O) and from 2.45 to 2.49 Å with Bi on La's site (6 O, which end at 2.16 to 2.85 Å). Those atoms are each site's nearest before the swap, and needn't be so afterwards. The only distance that shortens by 0.4 Å or more, to under 3.6 Å, is O–O, from 3.83 to 3.34 Å.", "The crystal's gap in r²SCAN is 3.12 eV, and the swap leaves no level deep in it, and no free electrons or holes.", "One O lies 6.8 Å away, about as far as the supercell reaches, yet its bond to one Bi, which is 6.2 Å from the defect, goes from 2.44 to 2.56 Å. So the distortion may be that of the defect and its copies together, and a lone one's may differ. A learned potential (PET-OMat) gave DFT its first guesses, and found no other low minimum by pushing the atoms around this pair, leaving aside any in which it goes back. Also relaxed: Bi1–La (3.57 Å), 0.26 eV higher.", "The remaining notes are on the crystal's structure and ground state.", "Without spin–orbit coupling, a wide gap in r²SCAN of an oxide of Bi is typically within about 10% of the measured edge of absorption."]}, "run_times": {"this_property": ["The learned potential PET-OMat, relaxations of a supercell with an antisite pair (60 atoms, 2 defect positions): 23 s on 16 vCPUs (AMD EPYC).", "r²SCAN relaxation in a fixed cell, 3 runs (60 atoms, 9 k-points): from 24 s (6 steps) to 58 s (8 steps) on 16 vCPUs, summing to 2.3 min.", "r²SCAN single point, 6 runs (60 atoms): from 21 s (18 k-points) to 63 s (9 k-points, spin-polarised) on 16 vCPUs, summing to 4.7 min.", "r²SCAN single point, 2 runs (20 atoms): 7 s (27 k-points) and 11 s (54 k-points) on 4 vCPUs (Intel Xeon).", "Together these used 2.0 vCPU-hours.", "Its runs, timed or not, include those on the perfect crystal."]}}